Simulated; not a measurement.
{"formula": "CoCr2O4", "space_group": "Fd-3m", "property": "the electronic permittivity and Born charges in a chosen functional, on the same structure", "method": {"name": "the electrons' response, starting from the crystal as relaxed in r²SCAN+U (U = 2.3 eV on Co and 1 eV on Cr)", "program": "our DFT code", "settings": {"functional": "pbesol"}, "run_in": "PBEsol", "as_run": ["Our DFT code calculated the response to a field by perturbation theory in PBEsol, on the structure from r²SCAN+U, in its magnetic order."], "by_quantity": ["birefringence: PBEsol, on the structure from r²SCAN+U, of the electrons alone, at long wavelengths; in size", "electronic permittivity: PBEsol, on the structure from r²SCAN+U", "refractive index: PBEsol, on the structure from r²SCAN+U, of the electrons alone, at long wavelengths"], "in_general": "Perturbation theory in the chosen functional, with no U, gives the electrons' response to a uniform field, with local fields and exchange and correlation. The structure and magnetic order stay the ground state's, so a difference between functionals is the electrons' alone. Against about 20 crystals' measurements, the mean permittivity in PBEsol was typically 10% high, in r²SCAN 4% high and in HSE06 2% off, more at narrow gaps. Our DFT code, or in a repeat VASP, gives the permittivity and the Born charges, and our own scripts impose the crystal's symmetry and the charges' sum rule, and take square roots for the indices."}, "values": {"electronic_permittivity_in_PBEsol": 15.87, "refractive_index_in_PBEsol": 3.984, "birefringence_in_PBEsol": 0}, "structure": {"origin_choice": 2, "cell": {"a": 8.351}, "sites": [["Co", "8a", 0.125, 0.125, 0.125], ["Cr", "16d", 0.5, 0.5, 0.5], ["O", "32e", 0.2619, 0.2619, 0.2619]], "relaxed_in": "r²SCAN+U (U = 2.3 eV on Co and 1 eV on Cr)", "starting_structure": "a measured one from the Crystallography Open Database"}, "notes_on_the_results": {"notes": ["Our DFT code calculated the response to a field by perturbation theory in PBEsol, on the structure from r²SCAN+U, in its magnetic order.", "Electronic permittivity ε∞, with the ions held: 15.87. Well below the gap and above the vibrations, the mean gives a refractive index of 3.984.", "Born charges in e, as means over directions: Co +2.61, Cr +3.42 (principal values +2.93, +2.93 and +4.40), O −2.36."]}, "run_times": {"this_calculation": ["Our DFT code, PBEsol single point (14 atoms, 5×5×5 k-mesh, spin-polarised): 8 s on 4 vCPUs (AMD EPYC).", "Our DFT code, PBEsol DFPT permittivity and Born charges with their ground state (14 atoms, 5×5×5 k-mesh, 8×8×8 k-mesh for the field's response in a reduced basis, spin-polarised): 41 s on 16 vCPUs (AMD EPYC).", "Together these used 11 vCPU-minutes."]}}